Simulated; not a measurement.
{"formula": "RbCaH3", "space_group": "Pm-3m", "property": "phonon spectrum", "method": {"name": "harmonic phonons by finite displacements in r²SCAN", "program": "The DFT code for the forces and phonopy 4.13 for the interpolation, with our own scripts for the force constants and sums", "known_error": "In our tests of r²SCAN on insulators without moments, the highest optical frequency at Γ, without any longitudinal shift, was typically 1.3% from the measured one (91 crystals) and the entropy at 298 K 1.2% (62), with nine in ten within about 6 and 4%, but one soft polar mode was 30% too low."}, "notes": ["The force constants are from frozen waves at 14 distinct wavevectors, on a superlattice that is at least 25 Å across.", "The LO–TO splitting is from Born charges and ε∞ found by perturbation theory with r²SCAN.", "The optical frequencies at Γ are without the shift of the longitudinal modes.", "The sums over the modes are given whether or not the crystal survives to each temperature, and leave out anharmonicity and thermal expansion.", "An instability between the calculated wavevectors could be missed, as could a weak one to a uniform strain.", "The Debye temperature is that of a Debye spectrum with the same mean frequency, and can lie far from the usual one, which rests on the sound waves.", "The dispersion's lines are in the reciprocal axes of the conventional cell, and run from Γ up to the wave that doubles the primitive cell. A point with * is interpolated, which is least sure for the lowest branches, and can make a real mode imaginary. At ζ = 0 the longitudinal modes have their shift for that direction.", "The remaining notes are on the crystal's structure and ground state.", "The gap in r²SCAN is typically 20 to 30% too narrow, by our tests."], "structure": {"cell": {"a": 4.515}, "sites": [["Rb", "1a", 0, 0, 0], ["Ca", "1b", 0.5, 0.5, 0.5], ["H", "3c", 0, 0.5, 0.5]], "relaxed_in": "r²SCAN", "starting_structure": "a measured one from the Crystallography Open Database"}, "values": {"has_imaginary_modes": false, "highest_frequency_cm-1": 1326, "optical_frequencies_at_gamma_cm-1": [106, 106, 106, 417, 417, 417, 472, 472, 472, 1125, 1125, 1125], "highest_longitudinal_frequency_at_gamma_cm-1": 1231, "frequencies_at_zone_boundary_cm-1": {"M": [59, 63, 63, 137, 195, 195, 231, 494, 494, 526, 526, 727, 1120, 1132, 1301], "X": [61, 61, 86, 112, 112, 181, 462, 462, 467, 479, 479, 723, 1123, 1123, 1257], "R": [68, 68, 68, 203, 203, 203, 215, 215, 215, 661, 661, 661, 1131, 1131, 1326]}, "dispersion_cm-1": {"(ζ, 0, 0)": {"ζ = 0": [0, 0, 0, 106, 106, 118, 417, 417, 417, 472, 472, 700, 1125, 1125, 1231], "ζ = 1/8*": [26, 26, 42, 107, 107, 128, 424, 424, 425, 473, 473, 703, 1125, 1125, 1236], "ζ = 1/4": [45, 45, 68, 109, 109, 151, 439, 439, 443, 477, 477, 712, 1124, 1124, 1244], "ζ = 3/8*": [57, 57, 82, 111, 111, 173, 455, 455, 460, 479, 479, 720, 1123, 1123, 1253], "ζ = 1/2": [61, 61, 86, 112, 112, 181, 462, 462, 467, 479, 479, 723, 1123, 1123, 1257]}, "(ζ, ζ, 0)": {"ζ = 0": [0, 0, 0, 106, 106, 118, 417, 417, 417, 472, 472, 700, 1125, 1125, 1231], "ζ = 1/8*": [35, 36, 54, 108, 119, 126, 406, 430, 450, 475, 476, 706, 1125, 1126, 1241], "ζ = 1/4": [55, 55, 72, 118, 150, 156, 359, 458, 483, 495, 504, 716, 1123, 1128, 1265], "ζ = 3/8*": [59, 61, 67, 132, 179, 185, 281, 484, 491, 517, 527, 723, 1121, 1131, 1290], "ζ = 1/2": [59, 63, 63, 137, 195, 195, 231, 494, 494, 526, 526, 727, 1120, 1132, 1301]}, "(ζ, ζ, ζ)": {"ζ = 0": [0, 0, 0, 106, 106, 118, 417, 417, 417, 472, 472, 700, 1125, 1125, 1231], "ζ = 1/8": [41, 41, 62, 121, 121, 127, 394, 436, 436, 491, 491, 707, 1126, 1126, 1247], "ζ = 1/4": [60, 60, 68, 154, 154, 170, 330, 394, 394, 575, 575, 705, 1127, 1127, 1283], "ζ = 3/8": [65, 66, 66, 183, 183, 204, 248, 297, 297, 639, 639, 679, 1130, 1130, 1315], "ζ = 1/2": [68, 68, 68, 203, 203, 203, 215, 215, 215, 661, 661, 661, 1131, 1131, 1326]}}, "density_of_states": {"bin_width_cm-1": 100, "percent_of_modes": [20, 20, 3, 6, 13, 8, 3, 6, 0, 0, 0, 13, 5, 1]}, "mean_frequency_cm-1": 478, "mean_frequency_by_element_cm-1": {"Rb": 66, "Ca": 175, "H": 716}, "debye_temperature_of_the_mean_frequency_K": 917, "widest_gap_cm-1": 393, "branch_groups": [{"branches": 3, "range_cm-1": [0, 86], "kinetic_energy_percent": {"Rb": 96}}, {"branches": 9, "range_cm-1": [106, 727], "kinetic_energy_percent": {"H": 67, "Ca": 32}}, {"branches": 2, "range_cm-1": [1120, 1132], "kinetic_energy_percent": {"H": 99}}, {"branches": 1, "range_cm-1": [1231, 1326], "kinetic_energy_percent": {"H": 99}}], "zero_point_energy_meV_per_atom": 88.9, "vibrational_free_energy_meV_per_atom": {"50 K": 88, "100 K": 85, "200 K": 73, "298 K": 54, "600 K": -36, "1000 K": -206}, "vibrational_entropy_J_per_K_mol_atoms": {"50 K": 3.2, "100 K": 7.9, "200 K": 15.6, "298 K": 21.6, "600 K": 35.0, "1000 K": 46.5}, "isochoric_heat_capacity_J_per_K_mol_atoms": {"50 K": 5.1, "100 K": 8.8, "200 K": 13.5, "298 K": 16.6, "600 K": 21.4, "1000 K": 23.4}, "isochoric_specific_heat_at_298_K_J_per_g_K": 0.645, "mean_on_site_force_constant_N_per_m": {"Rb": 25, "Ca": 103, "H": 38}, "rms_displacement_along_one_axis_at_298_K_Å": {"Rb": 0.151, "Ca": 0.104, "H": 0.211}, "rms_displacement_along_one_axis_at_0_K_Å": {"Rb": 0.056, "Ca": 0.054, "H": 0.175}}, "ground_state": {"method": "r²SCAN", "program": "dft", "energy_above_hull_meV_per_atom": 9, "magnetic_order": "none"}, "notes_on_the_results": {"notes": ["The zone's boundary is listed only where a wave doubles the cell. The softest mode there has 100% of its kinetic energy on Rb. Rb moves furthest."]}, "run_times": {"this_property": ["r²SCAN single point, 25 runs: from 5 s (5 atoms, 128 k-points) to 19 s (20 atoms, 32 k-points) on 4 vCPUs (AMD EPYC), summing to 6.1 min.", "r²SCAN single point, 14 runs (40 atoms, 16 k-points): 9 to 14 s each on 16 vCPUs (AMD EPYC), summing to 2.4 min.", "r²SCAN DFPT permittivity and Born charges with their ground state (5 atoms, 5×5×5 k-mesh, further k-points of its own for the field's response): 11 s on 4 vCPUs (AMD EPYC).", "phonopy, phonon spectrum and thermal properties from given force constants (5 atoms): 2 s on 4 vCPUs (AMD EPYC).", "phonopy, phonon density of states from given force constants (5 atoms): 4 s on 4 vCPUs (AMD EPYC).", "phonopy, phonon dispersion from given force constants (5 atoms): 1 s on 4 vCPUs (AMD EPYC).", "Together these used 64 vCPU-minutes."]}}